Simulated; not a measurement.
{"film": "amorphous InGaZnO₄ of low density (4.75 g/cm³)", "defect": "none", "method": "Plane-wave PAW DFT in VASP 6.6.1, with the potentials In_d, Ga_d_GW, Zn, O and H, at 450 eV, in a periodic amorphous cell of about 72 metal atoms, made self-consistent at the one k-point (¼, ¼, ¼). Each run begins with a rough one in PBEsol, which in a charged cell gives a BRMIX warning, as it starts from neutral atoms. Every run is a single point at a structure that r²SCAN relaxed in our DFT code, in a cell that a learned potential had quenched. r²SCAN and LAK are meta-GGAs, and HSE06 is a screened hybrid. A shift is a core electron's binding energy, as XPS sees it, less its element's mean in the perfect cell. An initial-state shift has no hole, and is that of the depth of r²SCAN's 1s level, for the metals too. A shift with the hole comes from the cost in total energy of taking an electron from one atom's O 1s, In 3d, Ga 2p or Zn 2p shell and out of the cell, while the valence electrons relax, without spin, and the atoms and the other core electrons are held. That cost less the 1s level's depth is set against its mean over eight O, or two atoms of that metal, drawn at random from the perfect cell, and the difference is added to the initial-state shift. So a cell's drawn atoms of one element have the same mean shift in every method, and the methods' agreement on the metals is partly by construction. The crystals were relaxed in r²SCAN in VASP, and then run likewise. In, Ga and Zn count as bonded to O within 2.65, 2.35 and 2.5 Å, and to H within 2.45, 2.2 and 2.25, and H to O within 1.3.", "film's_making": "The film is modelled by 8 cubic, periodic and stoichiometric cells of 168 atoms, with no surface and no hydrogen of their own. A learned potential cooled each from a melt, at 10 K/ps from 1,900 to 700 K, in a swollen box that it then released, which left it less dense, with wider voids. r²SCAN relaxed the cells to zero pressure, though a cube keeps a shear stress of about 1 GPa, and aged them: it put a vacancy (neutral, and +2) or a proton at each O, or a hydride beside each metal atom, relaxed, undid that and relaxed again, and kept any form that was over 0.04 eV lower with no O–O or metal–metal bond. A wider search can still find lower ones. A sputtered or ALD film isn't made so, and its structure may differ.", "known_errors": "An initial-state shift can have the wrong sign beside a defect: in our first 450 or so defects, r²SCAN's hole added 0.4 to 1.0 eV at a hydroxyl, and took 0.3 to 1.0 eV from a metal with trapped electrons, 0.2 ± 0.1 from a hydride's metal and 0.1 ± 0.2 from an O beside a vacancy. Beside a charged defect that was alone, with no free carriers, the shifts would be roughly 0.2 eV higher for each positive charge and lower for each negative one, which can be 100% of them, and that isn't added. The few drawn atoms leave the zero of the shifts with a hole unsure by about 0.04 eV, or 8% of a shift of 0.5 eV. In five defects' cells, a cutoff of 600 eV or four k-points moved r²SCAN's shifts by at most 0.01 eV, or 2% of their mean size. Between gases, such shifts were within about 5% of those of PySCF with all electrons, though each metal had only two or three gases. No larger cell was tried, and no second code has repeated a film.", "lab_check": "Against hydroxyls' measured O 1s shifts in eight crystalline hydroxides and oxyhydroxides, r²SCAN's were 14% (0.16 eV) off on average, mostly too small, which passes our bar of 25%. LAK's and HSE06's were 12% off. In amorphous InGaZnO₄, ZnGa₂O₄ and ZnAl₂O₄, seven separations of O 1s from a metal's line, less the same in that metal's own oxide, were 92% (0.23 eV) off in r²SCAN, which misses that bar, though the sources themselves scatter by 0.1 to 0.3 eV. The shifts of metal–metal bonds in GaSe and InSe had the right sign and were 33% too small, but are too few for a test. No shift at a vacancy or a hydride was checked.", "series": "XPS shifts: perfect cells of amorphous InGaZnO₄ of low density (4.75 g/cm³)", "cell": {"name": "cell 8", "atoms": "In24 Ga24 Zn24 O96", "side_Å": 13.98, "film's_density_g/cm³": 4.75}, "atoms": [{"line": "In 3d of atom 1", "neighbours": "O at 2.08, 2.10, 2.11, 2.12 and 2.27 Å; nearest metal Zn at 3.00 Å", "initial-state_shift_in_r²SCAN_eV": -0.13, "shift_with_the_hole_eV": {"r²SCAN": -0.13, "LAK": -0.13, "HSE06": -0.12}}, {"line": "In 3d of atom 22", "neighbours": "O at 2.04, 2.07, 2.14, 2.16 and 2.23 Å; nearest metal Ga at 2.98 Å", "initial-state_shift_in_r²SCAN_eV": -0.14, "shift_with_the_hole_eV": {"r²SCAN": -0.14, "LAK": -0.14, "HSE06": -0.15}}, {"line": "Ga 2p of atom 27", "neighbours": "O at 1.81, 1.81, 1.89 and 1.89 Å; nearest metal Ga at 3.05 Å", "initial-state_shift_in_r²SCAN_eV": -0.07, "shift_with_the_hole_eV": {"r²SCAN": -0.07, "LAK": -0.06, "HSE06": -0.05}}, {"line": "Ga 2p of atom 47", "neighbours": "O at 1.81, 1.82, 1.84 and 1.90 Å; nearest metal Ga at 3.08 Å", "initial-state_shift_in_r²SCAN_eV": -0.42, "shift_with_the_hole_eV": {"r²SCAN": -0.43, "LAK": -0.43, "HSE06": -0.44}}, {"line": "Zn 2p of atom 52", "neighbours": "O at 1.84, 1.87 and 2.00 Å; nearest metal Zn at 2.93 Å", "initial-state_shift_in_r²SCAN_eV": 0.53, "shift_with_the_hole_eV": {"r²SCAN": 0.48, "LAK": 0.47, "HSE06": 0.47}}, {"line": "Zn 2p of atom 55", "neighbours": "O at 1.89, 2.04, 2.04 and 2.14 Å; nearest metal Ga at 2.70 Å", "initial-state_shift_in_r²SCAN_eV": 0.5, "shift_with_the_hole_eV": {"r²SCAN": 0.56, "LAK": 0.57, "HSE06": 0.56}}, {"line": "O 1s of atom 83", "neighbours_(and_how_many_O_each_metal_has)": "Ga at 1.86 Å (4 O), Zn at 2.04 Å (4 O), Zn at 2.12 Å (4 O), In at 2.34 Å (6 O)", "initial-state_shift_in_r²SCAN_eV": -0.15, "shift_with_the_hole_eV": {"r²SCAN": -0.22, "LAK": -0.23, "HSE06": -0.22}}, {"line": "O 1s of atom 86", "neighbours_(and_how_many_O_each_metal_has)": "Ga at 1.86 Å (4 O), Zn at 2.00 Å (3 O), Zn at 2.06 Å (4 O), In at 2.32 Å (6 O)", "initial-state_shift_in_r²SCAN_eV": -0.14, "shift_with_the_hole_eV": {"r²SCAN": -0.14, "LAK": -0.15, "HSE06": -0.15}}, {"line": "O 1s of atom 100", "neighbours_(and_how_many_O_each_metal_has)": "Ga at 1.94 Å (4 O), Zn at 2.07 Å (4 O), In at 2.08 Å (4 O), Zn at 2.18 Å (4 O)", "initial-state_shift_in_r²SCAN_eV": 0.62, "shift_with_the_hole_eV": {"r²SCAN": 0.48, "LAK": 0.48, "HSE06": 0.54}}, {"line": "O 1s of atom 116", "neighbours_(and_how_many_O_each_metal_has)": "Ga at 1.84 Å (4 O), Zn at 1.94 Å (4 O), In at 2.12 Å (5 O)", "initial-state_shift_in_r²SCAN_eV": -0.28, "shift_with_the_hole_eV": {"r²SCAN": -0.2, "LAK": -0.19, "HSE06": -0.21}}, {"line": "O 1s of atom 127", "neighbours_(and_how_many_O_each_metal_has)": "Ga at 1.85 Å (4 O), In at 2.11 Å (5 O), In at 2.12 Å (6 O)", "initial-state_shift_in_r²SCAN_eV": -0.17, "shift_with_the_hole_eV": {"r²SCAN": -0.17, "LAK": -0.13, "HSE06": -0.14}}, {"line": "O 1s of atom 149", "neighbours_(and_how_many_O_each_metal_has)": "Ga at 1.81 Å (4 O), Zn at 1.89 Å (4 O), Zn at 1.93 Å (4 O)", "initial-state_shift_in_r²SCAN_eV": -0.69, "shift_with_the_hole_eV": {"r²SCAN": -0.44, "LAK": -0.46, "HSE06": -0.5}}, {"line": "O 1s of atom 154", "neighbours_(and_how_many_O_each_metal_has)": "Zn at 1.83 Å (3 O), In at 2.15 Å (6 O), In at 2.20 Å (6 O)", "initial-state_shift_in_r²SCAN_eV": -0.73, "shift_with_the_hole_eV": {"r²SCAN": -0.9, "LAK": -0.91, "HSE06": -0.91}}, {"line": "O 1s of atom 155", "neighbours_(and_how_many_O_each_metal_has)": "Ga at 1.81 Å (4 O), In at 2.09 Å (5 O), Zn at 2.18 Å (5 O), In at 2.41 Å (5 O)", "initial-state_shift_in_r²SCAN_eV": -0.12, "shift_with_the_hole_eV": {"r²SCAN": -0.06, "LAK": -0.07, "HSE06": -0.07}}], "initial-state_shifts_of_all_its_atoms_in_r²SCAN_eV": {"In": {"atoms": 24, "standard_deviation": 0.26, "least": -0.42, "most": 0.45, "mean_by_neighbours,_where_three_or_more_have_them": {"the 5 with 4 O": 0.22, "the 14 with 5 O": -0.03, "the 5 with 6 O": -0.13}}, "Ga": {"atoms": 24, "standard_deviation": 0.22, "least": -0.46, "most": 0.37, "mean_by_neighbours,_where_three_or_more_have_them": {"the 23 with 4 O": 0.0}}, "Zn": {"atoms": 24, "standard_deviation": 0.47, "least": -0.88, "most": 0.99, "mean_by_neighbours,_where_three_or_more_have_them": {"the 5 with 3 O": 0.55, "the 17 with 4 O": -0.15}}, "O": {"atoms": 96, "standard_deviation": 0.35, "least": -0.94, "most": 0.72, "mean_by_neighbours,_where_three_or_more_have_them": {"the 7 with Ga2Zn": 0.16, "the 10 with GaZn2": -0.13, "the 17 with In2Ga": 0.01, "the 5 with In2GaZn": 0.27, "the 6 with In2Zn": -0.37, "the 4 with In2Zn2": -0.11, "the 3 with In3": -0.3, "the 3 with In3Zn": 0.18, "the 8 with InGa2": 0.19, "the 18 with InGaZn": -0.06, "the 7 with InGaZn2": 0.14, "the 3 with InZn2": -0.46}}}, "mean_binding_energy_of_O_1s_less_a_metal_line's,_less_the_same_in_its_crystalline_oxide_eV": {"In 3d, against In₂O₃": {"r²SCAN": 0.04, "LAK": 0.07, "HSE06": 0.0}, "Ga 2p, against β-Ga₂O₃": {"r²SCAN": -0.34, "LAK": -0.3, "HSE06": -0.35}, "Zn 2p, against ZnO": {"r²SCAN": -0.46, "LAK": -0.42, "HSE06": -0.46}}, "mean_seconds_for_one_hole_on_16_vCPUs,_with_the_last_two_starting_from_r²SCAN's_orbitals": {"the start in PBEsol": 346, "r²SCAN": 642, "LAK": 787, "HSE06": 2876}, "run_times": ["r²SCAN ground state, with core levels and field gradients, in VASP (168 atoms): 868 s on 16 vCPUs (AMD EPYC).", "single points with a core hole in r²SCAN, then LAK, then HSE06, in VASP, 14 runs (168 atoms): 3,120 to 5,869 s each on 16 vCPUs (AMD EPYC, Intel Xeon).", "LAK ground state, with core levels and field gradients, in VASP (168 atoms): 1,357 s on 16 vCPUs (AMD EPYC).", "HSE06 ground state, with core levels and field gradients, in VASP (168 atoms): 4,102 s on 16 vCPUs (Intel Xeon)."]}